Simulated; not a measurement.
{"formula": "Sc3Ti5N8", "space_group": "R-3m", "property": "surface energy and work function", "of": {"face": "(0 0 0 1)", "terminations": ["half a plane of Ti, with 4 N at 1.20 Å beneath it as cut", "half a plane of Ti, with 4 N at 1.20 Å beneath it as cut"]}, "method": {"name": "r²SCAN on a slab", "program": "dft", "known_error": "In our r²SCAN tests, work functions were 0.2 eV too low on average and up to 0.7 (37 faces of 16 crystals), and five elements' mean surface energies within 21% of measurement; compounds' are untested."}, "notes": ["The surface stress is rough: in our test on one face of a metal, it went from 0.8 to 1.9 N/m with the mesh and the thickness.", "The cut leaves half of one plane on each side, and a face that ends in a whole plane can have very different values.", "The cut breaks 37.2 Ti–N (2.12 to 2.16 Å), 34.1 Ti–Ti (3.05 to 3.06 Å) and 27.9 Sc–Ti (3.06 Å) bonds per nm², for the two new faces together.", "The slab's two sides end in the same planes, but their atoms may lie differently, so its energy and stress are their means, and any pair of numbers has one for each.", "The slab is bare and stoichiometric. A learned potential (PET-OMat) chose its cut and starting positions, from which r²SCAN relaxed it, with its middle held. A reconstruction may have been missed, and no other thickness was tried."], "values": {"mean_surface_energy_J_per_m2": 3.53, "work_function_eV": [3.69, 3.65], "mean_tensile_surface_stress_averaged_over_directions_N_per_m": -2.5, "outer_atoms_move_out_from_slab_middle_A": [{"Ti": -0.29}, {"Ti": -0.3}]}, "structure": {"cell": {"a": 6.103, "c": 15.004}, "sites": [["Sc", "9d", 0.5, 0, 0.5], ["Ti", "3a", 0, 0, 0], ["Ti", "3b", 0, 0, 0.5], ["Ti", "9e", 0.5, 0, 0], ["N", "6c", 0, 0, 0.2547], ["N", "18h", 0.1638, 0.8362, 0.5862]], "relaxed_in": "r²SCAN", "starting_structure": "a calculated one from the Alexandria database", "slab": {"atoms": 48, "thickness_A": 15.0, "surface_cell": {"a": 6.1, "b": 6.1, "gamma": 120.0}}}, "ground_state": {"method": "r²SCAN", "program": "dft", "energy_above_hull_meV_per_atom": 8, "magnetic_order": "none"}, "notes_on_the_results": {"notes": ["Another cut of this face gives 3.59 J/m², as the mean of its two sides."]}, "run_times": {"this_property": ["The learned potential PET-OMat, first guess at the structure, which DFT may not use (16 atoms): 8 s on 4 vCPUs (Intel Xeon).", "The learned potential PET-OMat, screening and relaxations of candidate slabs, 3 runs (at most 112 atoms): from 52 s (1 face) to 2.4 min (13 faces) on 16 vCPUs (AMD EPYC), summing to 4.2 min.", "r²SCAN relaxation in a fixed cell (48 atoms, 36 k-points, cell with vacuum, 6 steps): 55 s on 16 vCPUs (AMD EPYC).", "r²SCAN single point, 2 runs: 1.8 min (16 atoms, 1,215 k-points) and 3.1 min (48 atoms, 81 k-points, cell with vacuum) on 4 vCPUs (Intel Xeon 6975P-C).", "r²SCAN relaxation in a fixed cell, 3 runs (48 atoms, 36 k-points, cell with vacuum): from 37 s (7 steps) to 1.8 min (5 steps) on 16 vCPUs (AMD EPYC), summing to 3.5 min.", "r²SCAN single point, 5 runs: from 20 s (16 atoms, 1,053 k-points) to 2.4 min (48 atoms, 81 k-points, cell with vacuum) on 16 vCPUs (AMD EPYC), summing to 5.1 min.", "Together these used 4.0 vCPU-hours.", "These runs were for 4 cuts of its faces together."]}}